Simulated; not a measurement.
{"material": "P6/mmm HfB₂(11-20) on Pnnm Zr₂Se(100)", "family": "joints between two conductors", "design": {"substrate": "Zr2Se", "film": "HfB2", "fit": 1}, "method": "One abrupt interface between two stoichiometric slabs in vacuum, at 0 K, with the film strained to the substrate. Indices are on the axes of each space group's standard setting. Each crystal was relaxed beforehand in r²SCAN+rVV10 in VASP. The learned potential PET-MAD ranked its faces and endings, and with D3 chose the arrangement, and but for magnetic metals and some other magnets set the film's thinning and inner displacements and each slab's far face, which DFT holds as they are. r²SCAN+rVV10 in our DFT code (PAW, 480 eV, dipole correction) relaxed up to 6 Å on each side of the interface, and the same atoms of each slab alone, for up to three pairs of endings. The values are those of the pair with the highest work of separation less the cost of its two cuts, which is the potential's less what the bare slabs gain in DFT.", "check_against_measurements": {"summary": "The works were compared with published values for 30 pairs. The 6 pairs of solid elements, whose values rest on estimated surface energies, were 0.27 J/m² off (root mean square), but the 24 of a metal on a carbide, nitride or boride, mostly measured as liquid drops and then raised by 28% (the median by which the solid metals' calculated surface energies exceed their liquids' measured surface tensions), were 1.3 J/m² too high on average, and their differences hardly beat predicting none (1.15 against 1.26 J/m²). The work functions of 41 faces, nearly all of elements, were 0.31 eV off, and 0.11 eV too low on average. Works between other compounds, and the distance, are unchecked. About a fifth of the library was added after this comparison: most of its magnets, ordered alloys and semimetals, every crystal of over 24 atoms, and those with Pr, Nd or a noble gas.", "properties": {"work of separation": {"bar": "missed, with an error in a change of 1.18 J/m², against a bar of 0.45 and 1.44 for predicting no change", "least_change_taken_as_resolved": "1.45 J/m²"}, "contact potential": {"bar": "missed, with an error in a change of 0.41 eV, against a bar of 0.30 and 0.82 for predicting no change", "least_change_taken_as_resolved": "0.45 eV"}}}, "warnings": ["Only those faces of Zr₂Se that have small cells were tried, so it may have one of lower energy.", "Nothing tests how far the two crystals would react in time, or whether this interface could be grown. Other faces, endings or oxygen contents can give very different values."], "caution": "Some of these results are doubtful; see the notes after them.", "substrate": {"formula": "Zr2Se", "space_group": "Pnnm", "lattice_lengths_A": [12.661, 15.819, 3.618], "face": "(100)", "cells_in_the_ending": 1, "outer_planes_before_relaxing": "Se, ZrSe at 0.8 Å, Zr at 1.3 Å, Zr at 1.7 Å (the cut goes through a plane of Se₂, and leaves it partly filled, with Se)", "on_the_relaxed_bare_face": "each element's outermost atom lies at a depth of 0.0 Å for Se and 0.9 Å for Zr", "bare_work_function_eV": 3.9}, "film": {"formula": "HfB2", "space_group": "P6/mmm", "lattice_lengths_A": [3.133, 3.133, 3.475], "face": "(11-20)", "cells_in_the_ending": 1, "outer_planes_before_relaxing": "HfB₂, HfB₂ at 1.6 Å", "on_the_relaxed_bare_face": "each element's outermost atom lies at a depth of 0.0 Å for Hf and 0.1 Å for B", "note": "The lattice lengths are the unstrained crystal's, and the bare levels the strained film's.", "bare_work_function_eV": 4.36}, "fit": "3 cells of HfB₂(11-20) on 1 of Zr₂Se(100), with [0001] along [001], in 57.2 Å² and 108 atoms; the film is strained by +4.1% and −2.8% in the plane and −0.5% along its normal", "values": {"work_of_separation_J_per_m2": 3.04, "shortest_distance_across_A": 2.21, "contact_potential_eV": 0.45}, "standard_errors": {}, "definitions": {"work_of_separation_J_per_m2": "The energy to part the interface into two relaxed slabs, with the film still strained.", "shortest_distance_across_A": "The shortest distance between an atom of the substrate and one of the film.", "contact_potential_eV": "The film's work function less the substrate's, on the bare faces that join."}, "search": ["the learned potential PET-MAD, with D3's dispersion, relaxed 32 placings, and has a work of separation of 3.07 J/m² for this one", "Zr₂Se ends, before relaxing and in one cell of its face, in Se, ZrSe at 0.8 Å, Zr at 1.3 Å, Zr at 1.7 Å (the cut goes through a plane of Se₂, and leaves it partly filled, with Se)", "HfB₂ ends, before relaxing and in one cell of its face, in HfB₂, HfB₂ at 1.6 Å"], "other_endings": [], "bonding": "shortest distance across 2.21 Å (B–Zr, the film's atom first); contacts within 1.17 times their covalent radii and 0.7 Å of both atoms' shortest: B–Zr 14.0 per nm² at 2.21–2.63 Å, Hf–Se 3.5 per nm² at 2.51–2.75 Å, Hf–Zr 7.0 per nm² at 3.13–3.28 Å", "structure": {"cell_A": [[3.618, 0.0, 0.0], [0.0, 15.819, 0.0], [0.0, 0.0, 38.4]], "symbols": "Se Zr Se Zr Zr Zr Se Zr Zr Zr Zr Se Zr Zr Zr Se Zr Se Se Zr Se Zr Zr Zr Se Zr Zr Zr Zr Se Zr Zr Zr Se Zr Se Hf B B Hf B B Hf B B Hf B B Hf B B Hf B B Hf B B Hf B B Hf B B Hf B B Hf B B Hf B B Hf B B Hf B B Hf B B Hf B B Hf B B Hf B B Hf B B Hf B B Hf B B Hf B B Hf B B Hf B B", "substrate_atoms": 36, "positions_from_the_learned_potential_A": [[1.81, 9.11, 6.67], [3.62, 10.94, 7.54], [1.81, 5.48, 7.47], [3.62, 7.5, 8.03], [3.61, 14.64, 8.46], [1.81, 1.27, 8.81], [1.81, 12.53, 8.82], [3.62, 4.0, 8.9], [1.81, 9.63, 9.49], [1.81, 6.15, 10.25], [3.61, 11.91, 10.86], [1.81, 3.28, 10.81], [1.81, 14.56, 10.89], [0.0, 1.22, 11.34], [3.61, 8.29, 11.73], [1.81, 10.32, 12.17], [0.0, 4.69, 12.38], [0.0, 14.55, 12.95], [1.81, 6.65, 13.05], [1.81, 12.6, 13.63], [3.62, 2.44, 13.69], [1.81, 0.41, 14.13], [1.81, 9.12, 14.71], [3.62, 6.65, 15.23], [3.62, 11.12, 15.27], [1.81, 4.04, 15.14], [3.61, 14.01, 15.68], [3.62, 1.76, 16.19], [1.81, 11.16, 17.44], [0.0, 4.6, 17.19], [3.62, 8.98, 18.99], [1.81, 6.55, 18.1], [1.81, 14.74, 18.97], [3.62, 12.98, 18.15], [1.81, 3.23, 18.79], [0.0, 0.99, 18.52], [3.61, 9.11, 31.73], [1.81, 10.9, 31.65], [1.81, 7.32, 31.64], [3.62, 11.75, 30.17], [1.81, 8.23, 30.14], [1.81, 9.99, 30.14], [3.61, 9.11, 28.6], [1.81, 10.87, 28.58], [1.81, 7.36, 28.58], [3.61, 11.75, 27.03], [1.81, 8.23, 27.03], [1.81, 9.99, 27.03], [3.61, 9.11, 25.43], [1.81, 10.86, 25.44], [1.81, 7.36, 25.45], [3.62, 11.73, 23.87], [1.81, 8.24, 23.85], [1.81, 9.98, 23.84], [3.62, 9.12, 22.2], [1.81, 10.88, 22.23], [1.81, 7.34, 22.26], [3.62, 11.88, 20.64], [1.81, 8.19, 20.61], [1.81, 9.99, 20.59], [3.61, 3.84, 31.73], [1.81, 5.63, 31.65], [1.81, 2.05, 31.64], [3.62, 6.48, 30.17], [1.81, 2.96, 30.14], [1.81, 4.72, 30.14], [3.61, 3.84, 28.6], [1.81, 5.6, 28.58], [1.81, 2.08, 28.58], [3.61, 6.48, 27.03], [1.81, 2.96, 27.03], [1.81, 4.72, 27.03], [3.61, 3.86, 25.5], [1.81, 5.62, 25.47], [1.81, 2.09, 25.52], [3.61, 6.49, 23.88], [1.81, 2.98, 24.0], [1.81, 4.73, 23.94], [3.62, 3.84, 22.39], [1.81, 5.57, 22.31], [1.81, 2.09, 22.5], [3.62, 6.39, 20.74], [1.81, 2.91, 21.03], [1.81, 4.64, 20.82], [3.61, 14.38, 31.73], [1.81, 0.35, 31.65], [1.81, 12.6, 31.64], [3.62, 1.2, 30.17], [1.81, 13.51, 30.14], [1.81, 15.26, 30.14], [3.61, 14.39, 28.6], [1.81, 0.32, 28.58], [1.81, 12.63, 28.58], [3.61, 1.2, 27.03], [1.81, 13.51, 27.03], [1.81, 15.26, 27.03], [3.61, 14.37, 25.51], [1.81, 0.32, 25.52], [1.81, 12.61, 25.48], [3.61, 1.21, 24.02], [1.81, 13.49, 23.96], [1.81, 15.25, 24.02], [3.62, 14.38, 22.43], [1.81, 0.34, 22.52], [1.81, 12.63, 22.34], [3.61, 1.19, 21.0], [1.81, 13.61, 20.97], [1.81, 15.31, 21.1]], "relaxed_positions_A": [[1.81, 9.11, 6.67], [3.62, 10.94, 7.54], [1.81, 5.48, 7.47], [3.62, 7.5, 8.03], [3.61, 14.64, 8.46], [1.81, 1.27, 8.81], [1.81, 12.53, 8.82], [3.62, 4.0, 8.9], [1.81, 9.63, 9.49], [1.81, 6.15, 10.25], [3.61, 11.91, 10.86], [1.81, 3.28, 10.81], [1.81, 14.56, 10.89], [0.0, 1.22, 11.34], [3.61, 8.29, 11.73], [1.81, 10.32, 12.17], [0.0, 4.69, 12.38], [0.0, 14.55, 12.95], [1.81, 6.65, 13.05], [1.81, 12.6, 13.63], [3.62, 2.43, 13.7], [1.81, 0.4, 14.14], [1.81, 9.09, 14.69], [3.62, 6.67, 15.21], [3.62, 11.11, 15.24], [1.81, 4.09, 15.13], [3.62, 13.99, 15.73], [3.62, 1.82, 16.23], [1.81, 11.15, 17.37], [-0.0, 4.63, 17.23], [3.62, 9.03, 19.08], [1.81, 6.61, 18.04], [1.81, 14.66, 19.03], [3.62, 12.91, 18.2], [1.81, 3.23, 18.81], [-0.0, 0.91, 18.53], [3.62, 9.11, 31.81], [1.81, 10.9, 31.72], [1.81, 7.32, 31.72], [3.62, 11.75, 30.24], [1.81, 8.23, 30.22], [1.81, 9.99, 30.21], [3.62, 9.11, 28.68], [1.81, 10.87, 28.65], [1.81, 7.36, 28.65], [3.62, 11.75, 27.11], [1.81, 8.23, 27.11], [1.81, 9.99, 27.11], [3.62, 9.11, 25.51], [1.81, 10.86, 25.52], [1.81, 7.36, 25.52], [3.62, 11.73, 23.96], [1.81, 8.23, 23.92], [1.81, 9.98, 23.93], [3.62, 9.12, 22.29], [1.81, 10.87, 22.32], [1.81, 7.35, 22.31], [3.62, 11.87, 20.75], [1.81, 8.22, 20.7], [1.81, 10.0, 20.72], [3.62, 3.84, 31.81], [1.81, 5.63, 31.72], [1.81, 2.05, 31.72], [3.62, 6.48, 30.24], [1.81, 2.96, 30.22], [1.81, 4.72, 30.21], [3.62, 3.84, 28.68], [1.81, 5.6, 28.65], [1.81, 2.08, 28.65], [3.62, 6.48, 27.11], [1.81, 2.96, 27.11], [1.81, 4.72, 27.11], [3.62, 3.86, 25.56], [1.81, 5.61, 25.53], [1.81, 2.09, 25.58], [3.62, 6.48, 23.93], [1.81, 2.98, 24.04], [1.81, 4.73, 23.97], [3.62, 3.84, 22.39], [1.81, 5.59, 22.36], [1.81, 2.08, 22.54], [3.62, 6.4, 20.77], [1.81, 2.9, 21.04], [1.81, 4.65, 20.86], [3.62, 14.38, 31.81], [1.81, 0.35, 31.72], [1.81, 12.6, 31.72], [3.62, 1.2, 30.24], [1.81, 13.51, 30.22], [1.81, 15.26, 30.21], [3.62, 14.39, 28.68], [1.81, 0.32, 28.65], [1.81, 12.63, 28.65], [3.62, 1.2, 27.11], [1.81, 13.51, 27.11], [1.81, 15.26, 27.11], [3.62, 14.37, 25.58], [1.81, 0.32, 25.59], [1.81, 12.61, 25.55], [3.62, 1.21, 24.07], [1.81, 13.49, 24.02], [1.81, 15.25, 24.07], [3.62, 14.38, 22.47], [1.81, 0.34, 22.57], [1.81, 12.62, 22.43], [3.62, 1.18, 21.02], [1.81, 13.57, 21.03], [1.81, 15.3, 21.14]], "largest_force_eV_per_A": 0.061}, "notes_on_the_results": {"warnings": ["The joined cell has rearranged, moving an atom of Zr in Zr₂Se by 1.9 Å, and another search could end elsewhere."]}, "run_times": ["structure search with the learned potential PET-MAD and D3 (108 atoms): 229 s on 16 vCPUs (AMD EPYC).", "r²SCAN+rVV10 relaxation of a slab in our DFT code, 3 runs (36 to 108 atoms): 74 to 659 s each on 16 vCPUs (AMD EPYC).", "r²SCAN+rVV10 single point of a slab in our DFT code, 3 runs (36 to 108 atoms): 32 to 247 s each on 16 vCPUs (AMD EPYC, Intel Xeon)."]}